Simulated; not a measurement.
{"series": "Loss of H from PbHₙ as a radical, in the gas", "what_changes": "the number of ligands, n", "about": "These values are gathered from the members' own records, and the series may have further members that aren't given here. A pair of members is compared in the methods that have both. The methods disagree on it if two put it in opposite orders, each by more than any stated margin, and it's otherwise too close to tell if one is within that margin. Signs are counted likewise. A percentage is null where the mean size is within the margin. Agreement between methods doesn't show that they're right.", "quantities": [{"quantity": "the reaction's enthalpy at 298 K, in kJ/mol", "methods_and_checks": ["Single points, in Gaussian bases, on PBE0-D3(BJ) structures, with shared vibrational and spin–orbit terms. CCSD(T) is in a triple-zeta basis, with MP2's correction to quadruple zeta. A member may never have been made. The check that follows covers only the members that are marked as within it. On 36 measured main-group bond enthalpies (nearly all to H, halogens or alkyls, and none of them to Ga or In), ωB97M-V is off by a mean of 10 kJ/mol (3.1%), and passes the marks that were set beforehand."], "members": [{"member": "PbH4", "note": "It's within the check.", "ωB97M-V": 280.5, "PBE0-D3(BJ)": 269.4, "r²SCAN-D4": 267.9, "ωB97M(2)": 282.5, "CCSD(T)": 281.7}, {"member": "PbH3", "note": "It's within the check.", "ωB97M-V": 138.0, "PBE0-D3(BJ)": 134.9, "r²SCAN-D4": 145.1, "ωB97M(2)": 134.9, "CCSD(T)": 131.5}, {"member": "PbH2", "note": "It's within the check. PbH has a degenerate ground state, whose spin–orbit lowering (about 39 kJ/mol to first order) is treated only roughly, and may be missed in part or wholly. Every method shares that error.", "ωB97M-V": 209.8, "PBE0-D3(BJ)": 202.7, "r²SCAN-D4": 205.2, "ωB97M(2)": 208.1, "CCSD(T)": 210.3}, {"member": "PbH", "note": "It's within the check. PbH has a degenerate ground state, whose spin–orbit lowering (about 39 kJ/mol to first order) is treated only roughly, and may be missed in part or wholly. Every method shares that error. Pb has a degenerate ground state, whose spin–orbit lowering (about 110 kJ/mol to first order) is treated only roughly, and may be missed in part or wholly. Every method shares that error.", "ωB97M-V": 181.1, "PBE0-D3(BJ)": 173.6, "r²SCAN-D4": 178.6, "ωB97M(2)": 177.2, "CCSD(T)": 178.6}], "agreement": {"margin": 4.0, "all methods": {"on_each_member's_sign": {"agree": 4, "disagree": 0}, "on_each_pair's_order": {"agree": 6, "disagree": 0}}, "PBE0-D3(BJ) against ωB97M-V": {"on_each_member's_sign": {"agree": 4, "disagree": 0}, "on_each_pair's_order": {"agree": 6, "disagree": 0}, "mean_difference": -7.2, "mean_absolute_difference_as_percent_of_the_mean_size": 3.6, "mean_absolute_difference_in_changes_between_members_as_percent_of_their_mean_size": 5.3}, "r²SCAN-D4 against ωB97M-V": {"on_each_member's_sign": {"agree": 4, "disagree": 0}, "on_each_pair's_order": {"agree": 6, "disagree": 0}, "mean_difference": -3.15, "mean_absolute_difference_as_percent_of_the_mean_size": 3.3, "mean_absolute_difference_in_changes_between_members_as_percent_of_their_mean_size": 13.4}, "ωB97M(2) against ωB97M-V": {"on_each_member's_sign": {"agree": 4, "disagree": 0}, "on_each_pair's_order": {"agree": 6, "disagree": 0}, "mean_difference": -1.68, "mean_absolute_difference_as_percent_of_the_mean_size": 1.3, "mean_absolute_difference_in_changes_between_members_as_percent_of_their_mean_size": 4.2}, "CCSD(T) against ωB97M-V": {"on_each_member's_sign": {"agree": 4, "disagree": 0}, "on_each_pair's_order": {"agree": 6, "disagree": 0}, "mean_difference": -1.83, "mean_absolute_difference_as_percent_of_the_mean_size": 1.3, "mean_absolute_difference_in_changes_between_members_as_percent_of_their_mean_size": 5.7}}}, {"quantity": "the length of the bond that breaks, in Å", "methods_and_checks": ["Relaxed in PBE0-D3(BJ), in the DFT code. On 33 measured gas-phase bond lengths, PBE0-D3(BJ) is off by a mean of 0.009 Å (0.5%), and passes the marks that were set beforehand."], "members": [{"member": "PbH4", "PBE0-D3(BJ)": 1.747}, {"member": "PbH3", "PBE0-D3(BJ)": 1.775}, {"member": "PbH2", "PBE0-D3(BJ)": 1.84}, {"member": "PbH", "PBE0-D3(BJ)": 1.845}]}]}